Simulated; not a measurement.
{"property": "hyperfine couplings of a paramagnetic defect, as ESR and ENDOR would see them", "host": "4H-SiC", "formula": "SiC", "defect": "Mg on a site of Si next to S on a site of C", "symbol": "Mg_Si–S_C", "charge": 1, "spin_S": "1/2", "lies_on": "the quasi-cubic site of C and the quasi-cubic site of Si", "method": "Every coupling is calculated by DFT, and not measured, in the plane-wave PAW program VASP 6.6.1 (a patched build), with the tensors as in Szász, Hornos, Marsman and Gali (Phys. Rev. B 88, 075202). Each is under its method's name: the screened hybrid HSE06; DD-PBE0, an unscreened hybrid with a share of 1/ε∞ = 0.151 of exact exchange (with ε∞ from r²SCAN in our DFT code); the meta-GGA r²SCAN; or the GGA PBEsol. With less exact exchange a trapped carrier tends to spread further. The cell has 160 sites, on r²SCAN's lattice from our DFT code, with the Γ point alone, a cutoff of 405 eV and the PAW files C, Mg_pv, S_GW and Si_GW. The starting structure and the spin came from an earlier search over sites, shapes and spins, in r²SCAN and HSE06 in our DFT code. HSE06 relaxed it at that spin, aiming at forces under 0.05 eV/Å. Each method was then made self-consistent at that one structure and spin, from HSE06's orbitals. To show the one k-point's error, which is probably smaller in the hybrids, PBEsol was also run on a 2×2×2 Monkhorst–Pack mesh. The contact term includes VASP's perturbative term for the core's polarisation at C, which VASP finds with a GGA's potential in every method. It leaves out the frozen core's polarisation at Mg, S and Si. The calculation is scalar-relativistic, with no spin–orbit coupling, and so has no g shift and no orbital term. It has no vibrations either. Nuclear spins, moments and abundances are from EasySpin's table, after Stone (IAEA INDC(NDS)-0658 and 0650).", "lab_check": "For nuclei other than transition-metal guests' own, the method passed its check against 73 measured couplings of 45 centres: HSE06's median error in a coupling's size was 7%, with 65 within 30%. DD-PBE0's was 7%, r²SCAN's 10% and PBEsol's 19%. HSE06's median error in 16 measured quadrupole couplings' sizes was 8%, and 58 of 71 centres had the point group of their source's model. Signs weren't checked, and many of the measured values were read from abstracts or from others' tables. Another 8 measured centres have no finished calculation.", "known_error": "In tests in HSE06 on a few centres, the largest coupling of the atom with the most spin changed by up to 7% in a cell twice as large (5 centres, in SiC, AlN, Si₃N₄ and HfO₂), by up to 3% with a higher cutoff and finer grids (9 centres), and by under 1% when relaxed further (10). In the first two of those tests, weaker couplings changed by up to 11% and 6%. All of those were at the Γ point. For five more centres in smaller cells of InGaZnO₄, In₂O₃ and ZnO, three of them at a mean-value point, the higher cutoff and finer grids changed none by over 4%. In narrower gaps the spin reaches further, and the errors are larger: for Se⁺ in Si, in PBEsol, 512 sites on a mesh changed the nearest Si's coupling by about 20%, and a weaker one by over a factor of two. Each PAW file was tested on a few small radicals or free ions, against all-electron X2C in PySCF in the same functional, with the coupling's operator by our own code. Each isotope below has VASP's error in a for the worst test with s-like spin, and for the worst with pure p or d spin, whose a comes from polarisation alone, where there was such a test. Those errors are percentages of the all-electron HSE06 value, and a positive one lies on the side away from zero. With p or d spin, much of r²SCAN's and PBEsol's difference from HSE06 in a is this error in the core's treatment, so b and the atoms' spins compare the functionals more fairly. The field gradients weren't tested in that way. Quadrupole couplings of B, Zn, Ga, Ge and In may be somewhat off. Searching 61 defects again, with three times the random moves, found a lower state at 7 of their 183 stable charges (4%).", "definitions": "Couplings are for H = S·A·I, with the state's whole spin S, and include the sign of the isotope's magnetic moment. The isotropic part a is the contact term. The axial part b is half of the dipolar principal value of largest size, so an axial tensor has a + 2b along its axis and a − b across it. At g = 2, 28.0 MHz splits a line by 1 mT. Vzz is the electric field gradient's principal value of largest size, and η is |Vxx − Vyy|/|Vzz|. In the methods other than HSE06, b and Vzz are from the principal values whose axes lie nearest to HSE06's. An atom's spin is the net spin, in electrons, of all the space that is nearer to it than to any other atom, so a vacancy's is shared among its neighbours. The parts by angular momentum are those within its PAW sphere, which misses much of a diffuse orbital and can take in some of a neighbour's. Places are in Å from the defect's middle. They and the axes are in the Cartesian frame of the primitive cell below. A small v is a vacancy.", "notes": ["In DD-PBE0, r²SCAN and PBEsol the spin has clearly less symmetry than the point group given, so the values there are means over unlike nuclei or directions."], "structure_in_HSE06": {"in_words": "One Mg lies 0.52 Å from a 4-fold site of Si, with 4 C at 2.02 to 2.57 Å and 1 S at 2.36 Å. One S lies on a 4-fold site of C, with 3 Si at 2.16 to 2.17 Å and 1 Mg at 2.36 Å. Those two atoms are 2.36 Å apart.", "atoms_as_element_x_y_z_spin": ["Mg 0.01 0.01 -1.18 0.05", "S -0.01 -0.01 1.18 0.00", "C 1.75 1.00 -1.36 0.07", "C -1.76 1.00 -1.37 0.07", "C -0.01 -2.07 -1.38 0.46", "Si 1.75 -1.00 1.95 0.00", "Si -1.76 -1.01 1.94 0.00", "Si 0.00 2.02 1.94 0.00", "C 0.00 0.01 -3.75 0.03"]}, "spin_on_all_atoms_by_element": {"HSE06": {"C": 0.92, "Mg": 0.05, "S": 0.01, "Si": 0.02}, "DD-PBE0": {"C": 0.91, "Mg": 0.05, "S": 0.01, "Si": 0.03}, "r²SCAN": {"C": 0.93, "Mg": 0.05, "S": 0.01, "Si": 0.02}, "PBEsol": {"C": 0.89, "Mg": 0.04, "S": 0.01, "Si": 0.07}, "PBEsol on the mesh": {"C": 0.87, "Mg": 0.05, "S": 0.01, "Si": 0.07}}, "isotopes": {"²⁵Mg": {"I": "5/2", "γ/2π_MHz/T": -2.608, "Q_barn": 0.199, "natural_abundance_percent": 10.0, "tests_on_radicals": {"with s-like spin": {"all_electron_a_in_HSE06_MHz": -177, "VASP's_error_percent": {"HSE06": 0, "r²SCAN": -6, "PBEsol": 0}}, "VASP's_error_in_b_in_HSE06_percent": 1}}, "³³S": {"I": "3/2", "γ/2π_MHz/T": 3.272, "Q_barn": -0.0678, "natural_abundance_percent": 0.76, "tests_on_radicals": {"with s-like spin": {"all_electron_a_in_HSE06_MHz": 230, "VASP's_error_percent": {"HSE06": 1, "r²SCAN": -3, "PBEsol": 3}}, "with pure p spin": {"all_electron_a_in_HSE06_MHz": 34.3, "VASP's_error_percent": {"HSE06": -1, "r²SCAN": -18, "PBEsol": 18}}, "VASP's_error_in_b_in_HSE06_percent": 0}}, "¹³C": {"I": "1/2", "γ/2π_MHz/T": 10.708, "natural_abundance_percent": 1.07, "tests_on_radicals": {"with s-like spin": {"all_electron_a_in_HSE06_MHz": 288, "VASP's_error_percent": {"HSE06": 1, "r²SCAN": 9, "PBEsol": 5}}, "with pure p spin": {"all_electron_a_in_HSE06_MHz": 83.2, "VASP's_error_percent": {"HSE06": 5, "r²SCAN": 40, "PBEsol": 19}}, "VASP's_error_in_b_in_HSE06_percent": 3}}, "²⁹Si": {"I": "1/2", "γ/2π_MHz/T": -8.465, "natural_abundance_percent": 4.6832, "tests_on_radicals": {"with s-like spin": {"all_electron_a_in_HSE06_MHz": -416, "VASP's_error_percent": {"HSE06": 1, "r²SCAN": -5, "PBEsol": 2}}, "with pure p spin": {"all_electron_a_in_HSE06_MHz": -145, "VASP's_error_percent": {"HSE06": 3, "r²SCAN": -15, "PBEsol": 8}}, "VASP's_error_in_b_in_HSE06_percent": -1}}}, "about_the_shells": "No symmetry was imposed on the runs. The approximate point group has those of the crystal's operations that keep the nearby atoms within 0.07 Å (0.2 Å in a flexible network, if its bonds match), and the main spins and their couplings within 15%, in HSE06 or on a mesh if one was run. Spins and tensors are averaged over it, since the supercell and its k-point often have less symmetry than the defect. Where they split like nuclei by more than that, the group found is too low. A shell is the nuclei of one element that lie about as far from the defect's middle and whose principal values match within about 5% of the largest, by symmetry or by chance. Its values are their mean, and its place, neighbours and axis are those of one of them. Only the defect's own atoms, those with the most spin and the most strongly coupled are given, and none that lies nearly as close to the defect's image in the next cell. The values are for one frozen structure, whose spin can be gathered on fewer atoms than ESR finds. A real centre that hops or tunnels between like distortions shows their average, and one on another of the host's sites may differ. This centre's point group is instead that of a tighter relaxation in our DFT code. Its atoms' places here fit that group too, but its main spins or their tensors depart from it by over 15%, so their means are rougher than usual.", "approximate_point_group": "Cs", "shells": [{"nucleus": "²⁵Mg", "count": 1, "role": "the defect's own", "place_Å": "0.01 0.01 -1.18", "from_the_nearest_atom_with_the_most_spin_Å": 2.1, "neighbours": "4 C at 2.02 to 2.57 Å and 1 S at 2.36 Å", "spin_on_each_atom": {"HSE06": 0.05, "DD-PBE0": 0.048, "r²SCAN": 0.048, "PBEsol": 0.044, "PBEsol on the mesh": 0.049}, "spin_in_its_sphere_in_HSE06": {"s": -0.003, "p": 0.02, "d": 0.007}, "isotropic_a_MHz": {"HSE06": 7.09, "DD-PBE0": 6.51, "r²SCAN": 4.49, "PBEsol": 2.88, "PBEsol on the mesh": 1.31}, "axial_b_MHz": {"HSE06": -3.57, "DD-PBE0": -3.26, "r²SCAN": -3.19, "PBEsol": -2.66, "PBEsol on the mesh": -2.43}, "principal_values_in_HSE06_MHz": [11.0, 10.4, -0.05], "axis_of_b_in_HSE06": "0.00 1.00 0.02", "quadrupole_coupling_eQVzz/h_MHz": {"HSE06": -19.6, "DD-PBE0": -18.4, "r²SCAN": -18.3, "PBEsol": -16.5, "PBEsol on the mesh": -15.7}, "η_in_HSE06": 0.76}, {"nucleus": "³³S", "count": 1, "role": "the defect's own", "place_Å": "-0.01 -0.01 1.18", "from_the_nearest_atom_with_the_most_spin_Å": 3.29, "neighbours": "3 Si at 2.16 to 2.17 Å and 1 Mg at 2.36 Å", "spin_on_each_atom": {"HSE06": 0.005, "DD-PBE0": 0.005, "r²SCAN": 0.005, "PBEsol": 0.006, "PBEsol on the mesh": 0.006}, "spin_in_its_sphere_in_HSE06": {"s": -0.001, "p": 0.002, "d": 0.001}, "isotropic_a_MHz": {"HSE06": -3.63, "DD-PBE0": -3.55, "r²SCAN": -2.68, "PBEsol": -2.48, "PBEsol on the mesh": -1.71}, "axial_b_MHz": {"HSE06": 0.56, "DD-PBE0": 0.48, "r²SCAN": 0.46, "PBEsol": 0.45, "PBEsol on the mesh": 0.39}, "principal_values_in_HSE06_MHz": [-4.27, -4.11, -2.51], "axis_of_b_in_HSE06": "0.00 0.79 0.62", "quadrupole_coupling_eQVzz/h_MHz": {"HSE06": 12.4, "DD-PBE0": 12.4, "r²SCAN": 12.3, "PBEsol": 11.8, "PBEsol on the mesh": 12.4}, "η_in_HSE06": 0.04}, {"nucleus": "¹³C", "count": 1, "role": "the one with the most spin in HSE06", "place_Å": "-0.01 -2.07 -1.38", "neighbours": "3 Si at 1.85 to 1.87 Å and 1 Mg at 2.10 Å", "spin_on_each_atom": {"HSE06": 0.465, "DD-PBE0": 0.408, "r²SCAN": 0.405, "PBEsol": 0.309, "PBEsol on the mesh": 0.307}, "spin_in_its_sphere_in_HSE06": {"s": 0.014, "p": 0.253}, "isotropic_a_MHz": {"HSE06": 43.0, "DD-PBE0": 34.0, "r²SCAN": 61.6, "PBEsol": 23.3, "PBEsol on the mesh": 22.6}, "core's_part_of_a_in_HSE06_MHz": -51.9, "axial_b_MHz": {"HSE06": 44.3, "DD-PBE0": 39.1, "r²SCAN": 39.6, "PBEsol": 28.9, "PBEsol on the mesh": 28.7}, "principal_values_in_HSE06_MHz": [132, -1.75, -0.94], "axis_of_b_in_HSE06": "0.00 0.96 0.28"}, {"nucleus": "²⁹Si", "count": 2, "place_Å": "-1.59 -2.70 -0.67", "from_the_nearest_atom_with_the_most_spin_Å": 1.85, "neighbours": "4 C at 1.85 to 1.90 Å", "spin_on_each_atom": {"HSE06": 0.002, "DD-PBE0": 0.003, "r²SCAN": 0.001, "PBEsol": 0.007, "PBEsol on the mesh": 0.007}, "spin_in_its_sphere_in_HSE06": {"s": -0.003, "p": -0.005, "d": 0.009}, "isotropic_a_MHz": {"HSE06": 28.7, "DD-PBE0": 23.9, "r²SCAN": 24.6, "PBEsol": 15.5, "PBEsol on the mesh": 14.4}, "axial_b_MHz": {"HSE06": -0.69, "DD-PBE0": -0.77, "r²SCAN": -0.79, "PBEsol": -0.83, "PBEsol on the mesh": -0.67}, "principal_values_in_HSE06_MHz": [30.0, 28.9, 27.4], "axis_of_b_in_HSE06": "0.50 0.81 -0.30"}, {"nucleus": "²⁹Si", "count": 1, "place_Å": "-0.01 -1.84 -3.24", "from_the_nearest_atom_with_the_most_spin_Å": 1.87, "neighbours": "4 C at 1.87 to 1.91 Å", "spin_on_each_atom": {"HSE06": 0.003, "DD-PBE0": 0.005, "r²SCAN": 0.002, "PBEsol": 0.008, "PBEsol on the mesh": 0.008}, "spin_in_its_sphere_in_HSE06": {"s": -0.003, "p": -0.007, "d": 0.01}, "isotropic_a_MHz": {"HSE06": 25.3, "DD-PBE0": 21.2, "r²SCAN": 22.6, "PBEsol": 13.7, "PBEsol on the mesh": 13.6}, "axial_b_MHz": {"HSE06": 0.37, "DD-PBE0": 0.25, "r²SCAN": 0.28, "PBEsol": -0.01, "PBEsol on the mesh": 0.03}, "principal_values_in_HSE06_MHz": [26.0, 25.2, 24.6], "axis_of_b_in_HSE06": "0.00 1.00 0.04"}, {"nucleus": "¹³C", "count": 2, "place_Å": "1.54 -4.46 -1.29", "from_the_nearest_atom_with_the_most_spin_Å": 2.84, "neighbours": "4 Si at 1.88 to 1.90 Å", "spin_on_each_atom": {"HSE06": 0.067, "DD-PBE0": 0.066, "r²SCAN": 0.067, "PBEsol": 0.063, "PBEsol on the mesh": 0.057}, "spin_in_its_sphere_in_HSE06": {"s": 0.003, "p": 0.042}, "isotropic_a_MHz": {"HSE06": 10.2, "DD-PBE0": 8.32, "r²SCAN": 13.9, "PBEsol": 6.29, "PBEsol on the mesh": 7.72}, "core's_part_of_a_in_HSE06_MHz": -8.58, "axial_b_MHz": {"HSE06": 7.67, "DD-PBE0": 7.52, "r²SCAN": 7.7, "PBEsol": 6.89, "PBEsol on the mesh": 6.05}, "principal_values_in_HSE06_MHz": [25.5, 2.68, 2.41], "axis_of_b_in_HSE06": "-0.33 0.94 0.05"}, {"nucleus": "¹³C", "count": 2, "place_Å": "-1.76 1.00 -1.37", "from_the_nearest_atom_with_the_most_spin_Å": 3.54, "neighbours": "3 Si at 1.81 to 1.84 Å and 1 Mg at 2.03 Å", "spin_on_each_atom": {"HSE06": 0.071, "DD-PBE0": 0.08, "r²SCAN": 0.079, "PBEsol": 0.081, "PBEsol on the mesh": 0.087}, "spin_in_its_sphere_in_HSE06": {"s": 0.002, "p": 0.041}, "isotropic_a_MHz": {"HSE06": 6.28, "DD-PBE0": 5.71, "r²SCAN": 10.4, "PBEsol": 4.78, "PBEsol on the mesh": 5.27}, "core's_part_of_a_in_HSE06_MHz": -8.48, "axial_b_MHz": {"HSE06": 7.42, "DD-PBE0": 8.18, "r²SCAN": 8.19, "PBEsol": 7.93, "PBEsol on the mesh": 8.15}, "principal_values_in_HSE06_MHz": [21.1, -1.25, -1.01], "axis_of_b_in_HSE06": "-0.66 0.73 -0.20"}, {"nucleus": "¹³C", "count": 2, "place_Å": "-3.10 3.58 -1.28", "from_the_nearest_atom_with_the_most_spin_Å": 6.45, "neighbours": "4 Si at 1.86 to 1.90 Å", "spin_on_each_atom": {"HSE06": 0.027, "DD-PBE0": 0.03, "r²SCAN": 0.031, "PBEsol": 0.033, "PBEsol on the mesh": 0.029}, "spin_in_its_sphere_in_HSE06": {"s": 0.001, "p": 0.017}, "isotropic_a_MHz": {"HSE06": 2.17, "DD-PBE0": 2.04, "r²SCAN": 5.03, "PBEsol": 2.07, "PBEsol on the mesh": 2.93}, "core's_part_of_a_in_HSE06_MHz": -3.68, "axial_b_MHz": {"HSE06": 3.23, "DD-PBE0": 3.58, "r²SCAN": 3.69, "PBEsol": 3.77, "PBEsol on the mesh": 3.13}, "principal_values_in_HSE06_MHz": [8.64, -1.09, -1.05], "axis_of_b_in_HSE06": "-0.54 0.84 -0.02"}], "agreement_between_methods": {"about": "Each is against HSE06. The overlap is 1 − Σ|s − s′|/Σ(|s| + |s′|) over all atoms, and is 1 where their spins are the same. The counts and the mean are over the shells above that have a principal value of 5 MHz or more in HSE06, and the mean is of the changes' sizes, in the principal value whose axis lies nearest to that of HSE06's largest.", "DD-PBE0": {"overlap_of_the_atoms'_spins": 0.94, "shells_with_the_same_sign_of_a": "7 of 7", "same_strongest_shell": true, "mean_change_in_the_largest_principal_value_percent": 11}, "r²SCAN": {"overlap_of_the_atoms'_spins": 0.93, "shells_with_the_same_sign_of_a": "7 of 7", "same_strongest_shell": true, "mean_change_in_the_largest_principal_value_percent": 20}, "PBEsol": {"overlap_of_the_atoms'_spins": 0.83, "shells_with_the_same_sign_of_a": "7 of 7", "same_strongest_shell": true, "mean_change_in_the_largest_principal_value_percent": 30}}, "host_crystal": {"space_group": "P6_3mc", "primitive_cell_Å": ["3.0779 0.0000 0.0000", "-1.5390 2.6655 0.0000", "0.0000 0.0000 10.0772"], "supercell_matrix": [[0, 4, 0], [2, -1, -1], [-5, -2, 0]], "nearest_image_Å": 12.3}, "run_times": ["a rough start in PBEsol or PBEsol+U, an HSE06 relaxation, and the couplings in HSE06 and then in the three other methods, and in PBEsol on a mesh, in VASP (160 atoms): 3,280 s on 16 vCPUs (Intel Xeon)."]}